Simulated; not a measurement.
{"title": "Neutral ligand's displacement, on hydroxylated α-Al₂O₃(0001), with 15.3 bridging OH per nm²: a surface O displaces CO from CoCp(CO)₂", "sort": "neutral ligand's displacement", "process": "Steps of this sort occur in a precursor's half-cycle of atomic layer deposition. These molecules and this surface are one of many combinations that were calculated for comparison, and need not be a working process.", "equation": "CoCp(CO)₂ → Co(C₅H₅)(CO)* + CO", "notation": "A star marks what is bound to the surface. Cp is cyclopentadienyl and CO is carbonyl.", "surface": "hydroxylated α-Al₂O₃(0001), with 15.3 bridging OH per nm²", "molecules": ["CoCp(CO)₂, dicarbonyl(cyclopentadienyl)cobalt", "CO, carbon monoxide"], "series": [{"series": "on several surfaces: a surface X displaces CO from CoCp(CO)₂", "what_changes": "the surface", "here": "hydroxylated α-Al₂O₃(0001), with 15.3 bridging OH per nm²"}, {"series": "on hydroxylated α-Al₂O₃(0001), with 15.3 bridging OH per nm²: a surface O displaces CO from a precursor of Co", "what_changes": "the rest of the precursor", "here": "CoCp(CO)₂"}], "method": {"slab": "The slab was cut from the bulk crystal, with 4 Al–O₃–Al layers, of which the lowest is held. Each outer Al was replaced by three H. Its back is bare and relaxed. The cell has r²SCAN+rVV10's own lattice constants. For this record DFT relaxed all but the 35 held atoms of the slab's 154 (Al₄₉H₂₁O₈₄), in a periodic cell of 12.58 by 12.58 Å at 120° (1.37 nm²) that is 25 Å high.", "dft": "Plane-wave PAW DFT in our DFT code, with a cutoff of 540 eV (around which the plane waves fade out), the Γ point alone, Gaussian smearing of 0.01 eV and a dipole correction. Each gas is one molecule in a box, at the same cutoff. Structures were converged on r²SCAN+rVV10's own forces, to 0.03 eV/Å unless a doubt says otherwise, by our optimiser, in which a learned potential only chooses the next point. Each energy is then a single point with a search for lower electronic states, magnetic ones included. The values in HSE06-D3(BJ), rev-vdW-DF2 and RPBE are such single points on r²SCAN+rVV10's structures, and not those methods' own minima or saddles. RPBE has no dispersion term, so can put a state that dispersion binds, as it does a large adsorbed molecule, far too high.", "search": "Paths were searched with the potential PET-MAD (PET-MAD-S 1.6, learned from r²SCAN without spin), with D3(BJ) added. From 4 choices of reacting atoms it relaxed 224 poses with the bonds half made, tried to climb from 32 of them to saddles, and drove the bonds from 20 other starts, and found 43 paths, repeats included. A second learned potential made 162 further searches for saddles and relaxed 200 poses of the adsorbed gas. The path that is given began as the second potential's proposal. 9 of the lowest paths were then tried in DFT. The record gives one that runs downhill from the gas if there is one, and otherwise the lowest, preferring those without side reactions. Each saddle has a negative curvature in DFT, and was followed down on both sides. A lower path, or another reaction altogether, may exist. Any barrier between the gas and the path's start wasn't searched for in DFT.", "zero_point_terms": "They are harmonic, from the vibrations of 19 atoms at and around the reacting bonds, with all the others held. Each is for r²SCAN+rVV10's own states, and needn't suit a method whose value is between others.", "warnings": "The optimiser's points go through the program's interface for dynamics, which can warn of a trajectory's energy whenever the search jumps to an unrelated structure. A real change of electronic state at a given structure shows against its single point, and is then listed as a doubt."}, "known_errors": ["This sort of step hasn't been checked against measurements. Where 17 of our saddles' energies from the gas were set against experiments, mostly for small molecules on silicon and metals, r²SCAN+rVV10 was off by 0.38 eV on average (70% of their mean size), and too low in 16. On the same structures the error was 0.30 eV (55%) in rev-vdW-DF2, 0.28 eV (51%) in RPBE.", "In 97 random steps of this kind, searched with one potential, a second search with twice the tries found a path more than 0.1 eV lower, or one with no barrier, in 16, where barriers averaged 0.9 eV. Three slower ones hadn't ended, and neither search can find a mechanism that wasn't among its routes.", "On our structures, mostly of non-metals, VASP's single points repeated 133 of r²SCAN+rVV10's barriers to 0.008 eV on average (1% of their mean size), and 159 reaction energies to 0.012 eV (1%). A finer k-mesh moved such values by under 0.01 eV on average (under 1%), and by 0.17 eV at most.", "Energies are electronic ones, extrapolated to no smearing, with no zero-point, thermal or entropy terms and no spin–orbit coupling. They hold for this slab and coverage, and the slab's size wasn't varied for this case."], "doubts": ["Some of these results are doubtful; see the notes after them."], "reacting_bonds": {"site_and_mechanism": "at an OH bonded to two Al", "bonds_to_form": ["Co155–O128"], "bonds_to_break": ["Co155–C166"]}, "outcome": "One saddle was found on the path. The path's largest rise is from the adsorbed complex to the products apart.", "values": [{"quantity": "barrier", "definition": "The energy of the saddle less that of the adsorbed complex. The path itself starts 0.05 eV above the latter, and no barrier between those two was calculated.", "eV": {"r²SCAN+rVV10": 1.83, "HSE06-D3(BJ)": 1.47, "rev-vdW-DF2": 1.9, "RPBE": 2.12}, "agreement": "The slab's 3 methods with dispersion span 0.43 eV, or 23% of r²SCAN+rVV10's value.", "zero_point_term_to_add_eV": {"r²SCAN+rVV10": -0.12}}, {"quantity": "saddle's energy from the gas", "definition": "The energy of the saddle less that of the reactants apart. It's negative where the saddle lies below the gas's level.", "eV": {"r²SCAN+rVV10": 1.01, "HSE06-D3(BJ)": 0.6, "rev-vdW-DF2": 1.2, "RPBE": 2.36}, "agreement": "The slab's 3 methods with dispersion agree on the sign, and span 0.60 eV, or 59% of r²SCAN+rVV10's value. RPBE, without dispersion, has the same sign as r²SCAN+rVV10.", "zero_point_term_to_add_eV": {"r²SCAN+rVV10": -0.09}}, {"quantity": "reverse barrier", "definition": "The energy of the saddle less that of the path's end.", "eV": {"r²SCAN+rVV10": 0.16, "HSE06-D3(BJ)": 0.04, "rev-vdW-DF2": 0.23, "RPBE": 0.17}, "agreement": "The slab's 3 methods with dispersion span 0.19 eV, or 119% of r²SCAN+rVV10's value.", "zero_point_term_to_add_eV": {"r²SCAN+rVV10": -0.03}}, {"quantity": "largest rise", "definition": "Each method's own largest rise from one state to a later one, between the reactants and the products, among the states that it calculated. In r²SCAN+rVV10 it's from the adsorbed complex to the products apart.", "eV": {"r²SCAN+rVV10": 1.88, "HSE06-D3(BJ)": 1.65, "rev-vdW-DF2": 1.9, "RPBE": 2.36}, "agreement": "The slab's 3 methods with dispersion span 0.25 eV, or 13% of r²SCAN+rVV10's value.", "zero_point_term_to_add_eV": {"r²SCAN+rVV10": -0.11}}, {"quantity": "adsorption energy", "definition": "The energy of the adsorbed complex less that of the reactants apart. It's negative where the gas binds, before it reacts. Only places near the reacting sites were searched.", "eV": {"r²SCAN+rVV10": -0.82, "HSE06-D3(BJ)": -0.87, "rev-vdW-DF2": -0.7, "RPBE": 0.24}, "agreement": "The slab's 3 methods with dispersion agree on the sign, and span 0.17 eV, or 21% of r²SCAN+rVV10's value. RPBE, without dispersion, has the opposite sign to r²SCAN+rVV10.", "zero_point_term_to_add_eV": {"r²SCAN+rVV10": 0.03}}, {"quantity": "reaction energy", "definition": "The energy of the products apart less that of the reactants apart. It's negative where the step releases energy. The surface after was relaxed from this path's end, and may not be in its lowest form.", "eV": {"r²SCAN+rVV10": 1.06, "HSE06-D3(BJ)": 0.77, "rev-vdW-DF2": 1.16, "RPBE": 2.09}, "agreement": "The slab's 3 methods with dispersion agree on the sign, and span 0.39 eV, or 37% of r²SCAN+rVV10's value. RPBE, without dispersion, has the same sign as r²SCAN+rVV10.", "zero_point_term_to_add_eV": {"r²SCAN+rVV10": -0.08}}, {"quantity": "reaction energy before anything leaves", "definition": "The energy of the path's end less that of the reactants apart.", "eV": {"r²SCAN+rVV10": 0.85, "HSE06-D3(BJ)": 0.56, "rev-vdW-DF2": 0.97, "RPBE": 2.19}, "agreement": "The slab's 3 methods with dispersion agree on the sign, and span 0.41 eV, or 48% of r²SCAN+rVV10's value. RPBE, without dispersion, has the same sign as r²SCAN+rVV10.", "zero_point_term_to_add_eV": {"r²SCAN+rVV10": -0.05}}, {"quantity": "desorption energy of what leaves", "definition": "The energy of the products apart less that of the path's end. It includes the surface's relaxation afterwards, and no barrier to it was searched for.", "eV": {"r²SCAN+rVV10": 0.21, "HSE06-D3(BJ)": 0.21, "rev-vdW-DF2": 0.18, "RPBE": -0.11}, "agreement": "The slab's 3 methods with dispersion agree on the sign, and span 0.03 eV, or 14% of r²SCAN+rVV10's value. RPBE, without dispersion, has the opposite sign to r²SCAN+rVV10.", "zero_point_term_to_add_eV": {"r²SCAN+rVV10": -0.02}}], "rate_constants": {"about": "log₁₀ of rates in s⁻¹ over one saddle at one site, by harmonic transition-state theory. Each takes its method's energies, and r²SCAN+rVV10's quantum vibrations of the atoms that the zero-point terms cover, with those under 50 cm⁻¹ raised to that. The spread is that of the methods with dispersion. It isn't the whole error, since tunnelling, other paths, anharmonic motion and the other atoms' entropy are left out. None is given where a barrier is too low for the theory, or from a molecule that the method binds by under 3kT. They haven't been checked against measurements, and aren't rates of growth or etching.", "tables": [{"of": "From the gas over the saddle. It's for a free site and an ideal gas at 1 Torr, and holds while adsorbed molecules mostly desorb again. None is given where they would mostly fill the site.", "rates": [{"celsius": 100, "log10_per_second": {"r²SCAN+rVV10": -12.8, "HSE06-D3(BJ)": -7.3, "rev-vdW-DF2": -15.4, "RPBE": -31.1}, "spread_in_decades": 8.1}, {"celsius": 200, "log10_per_second": {"r²SCAN+rVV10": -9.9, "HSE06-D3(BJ)": -5.5, "rev-vdW-DF2": -11.9, "RPBE": -24.3}, "spread_in_decades": 6.4}, {"celsius": 300, "log10_per_second": {"r²SCAN+rVV10": -8.0, "HSE06-D3(BJ)": -4.3, "rev-vdW-DF2": -9.6, "RPBE": -19.8}, "spread_in_decades": 5.3}, {"celsius": 400, "log10_per_second": {"r²SCAN+rVV10": -6.6, "HSE06-D3(BJ)": -3.5, "rev-vdW-DF2": -8.0, "RPBE": -16.7}, "spread_in_decades": 4.5}]}, {"of": "From the adsorbed complex over the saddle. The molecule can desorb instead, so this doesn't rank gases by how readily they react.", "rates": [{"celsius": 100, "log10_per_second": {"r²SCAN+rVV10": -10.2, "HSE06-D3(BJ)": -5.3, "rev-vdW-DF2": -11.0, "RPBE": null}, "spread_in_decades": 5.7}, {"celsius": 200, "log10_per_second": {"r²SCAN+rVV10": -5.1, "HSE06-D3(BJ)": -1.3, "rev-vdW-DF2": -5.8, "RPBE": null}, "spread_in_decades": 4.5}, {"celsius": 300, "log10_per_second": {"r²SCAN+rVV10": -1.8, "HSE06-D3(BJ)": 1.4, "rev-vdW-DF2": -2.3, "RPBE": null}, "spread_in_decades": 3.7}, {"celsius": 400, "log10_per_second": {"r²SCAN+rVV10": 0.5, "HSE06-D3(BJ)": 3.3, "rev-vdW-DF2": 0.1, "RPBE": null}, "spread_in_decades": 3.2}]}, {"of": "Backwards from the path's end over the saddle. The molecule can desorb instead, so this doesn't rank gases by how readily they react.", "rates": [{"celsius": 100, "log10_per_second": {"r²SCAN+rVV10": 10.5, "HSE06-D3(BJ)": null, "rev-vdW-DF2": 9.6, "RPBE": null}}, {"celsius": 200, "log10_per_second": {"r²SCAN+rVV10": 10.9, "HSE06-D3(BJ)": null, "rev-vdW-DF2": 10.1, "RPBE": null}}, {"celsius": 300, "log10_per_second": {"r²SCAN+rVV10": 11.1, "HSE06-D3(BJ)": null, "rev-vdW-DF2": 10.5, "RPBE": null}}, {"celsius": 400, "log10_per_second": {"r²SCAN+rVV10": 11.3, "HSE06-D3(BJ)": null, "rev-vdW-DF2": null, "RPBE": null}}]}]}, "notes": ["A separate search over sites and conformers found no product of this equation alone that lies more than 0.05 eV below this path's.", "HSE06-D3(BJ)'s values are less sure, since the program warned of the saddle (dispersion reference change).", "In rev-vdW-DF2 the atoms' moments differ much from r²SCAN+rVV10's in the saddle.", "In RPBE the atoms' moments differ much from r²SCAN+rVV10's in the saddle."], "states": {"about": "All of these are r²SCAN+rVV10's, unless a key names another method. An atom's number is its place in the cell, and a bonded neighbour is any atom within about 1.3 times the sum of the covalent radii, which at a saddle can be a mere contact. Energies count from the surface before the step, with any arriving gas far away. An imaginary wavenumber is from DFT's curvature along a direction that the optimiser's model gave, so its size is a lower limit. Stiff vibrations are the harmonic ones above 1300 cm⁻¹, of the atoms around the reacting bonds alone. Atoms' moments are Hirshfeld's. A slab's gap and edges are those of the whole thin slab at its k-points, surface states and underside included, so they aren't the material's own. Where a molecule has no bound empty level, its LUMO is a state of its box. The dipole is the whole cell's, and is positive where its positive end is on top.", "in_order": [{"state": "the surface before the step", "is": "a minimum", "stiff_vibrations_per_cm": [3613], "bonded_neighbours_Å": {"O128": "H151 0.97, Al109 1.82, Al100 1.93"}, "bader_charges_e": {"O128": -1.5}, "gap_eV": {"r²SCAN+rVV10": 5.0, "HSE06-D3(BJ)": 5.69}, "band_edges_from_the_vacuum_eV": {"r²SCAN+rVV10": {"highest_filled": -5.57, "lowest_empty": -0.57}, "HSE06-D3(BJ)": {"highest_filled": -6.32, "lowest_empty": -0.63}}, "dipole_e_Å": 0.84}, {"state": "the arriving gas", "is": "a molecule of CoC₇H₅O₂", "lengths_Å": {"Co155–C166": 1.71}, "bonded_neighbours_Å": {"Co155": "C166 1.71, C168 1.71, C157 2.05, C160 2.06, C159 2.09, C156 2.09, C158 2.09", "C166": "O167 1.15, Co155 1.71"}, "bader_charges_e": {"Co155": 0.68, "C166": 0.97}, "homo_lumo_gap_eV": {"r²SCAN+rVV10": 3.02, "HSE06-D3(BJ)": 4.43}}, {"state": "the adsorbed complex", "is": "a minimum off the path, the lowest that was found with the gas whole, which may lie at another site", "energy_eV": -0.82, "lengths_Å": {"Co155–C166": 1.71, "Co155–H144": 2.6, "H164–O131": 2.26}, "bonded_neighbours_Å": {"O131": "H154 0.97, Al112 1.82, Al103 1.94", "H144": "O124 0.96", "Co155": "C168 1.71, C166 1.71, C160 2.06, C157 2.06, C156 2.09, C158 2.10, C159 2.10", "H164": "C159 1.08", "C166": "O167 1.15, Co155 1.71"}, "bader_charges_e": {"O131": -1.5, "H144": 0.56, "Co155": 0.67, "H164": 0.14, "C166": 0.97, "sum over the atoms from the gas": 0.01}, "gap_eV": {"r²SCAN+rVV10": 3.01, "HSE06-D3(BJ)": 4.37}, "dipole_e_Å": 0.99}, {"state": "the path's start", "is": "a minimum", "energy_eV": -0.78, "lengths_Å": {"Co155–O128": 3.84, "Co155–C166": 1.71}}, {"state": "the saddle", "is": "a saddle", "energy_eV": 1.01, "lengths_Å": {"Co155–O128": 2.19, "Co155–C166": 2.43}, "angles_deg": {"C166–Co155–O128": 90}, "imaginary_wavenumber_per_cm": 132, "bonded_neighbours_Å": {"O128": "H151 0.98, Al109 1.87, Al100 2.11, Co155 2.19", "Co155": "C168 1.72, C159 2.10, C158 2.12, C157 2.19, C160 2.19, C156 2.21, O128 2.19", "C166": "O167 1.15"}, "bader_charges_e": {"O128": -1.45, "Co155": 0.87, "C166": 1.05}, "moments_muB": {"cell": 2.0, "Co155": 1.63}, "gap_eV": {"r²SCAN+rVV10": 0.92, "HSE06-D3(BJ)": 2.41}, "dipole_e_Å": 0.47}, {"state": "the path's end", "is": "a minimum", "energy_eV": 0.85, "lengths_Å": {"Co155–O128": 2.05, "Co155–C166": 3.47}, "bonded_neighbours_Å": {"O128": "H151 0.98, Al109 1.87, Al100 2.09, Co155 2.05", "Co155": "C168 1.69, C158 2.02, C159 2.02, C157 2.14, C160 2.14, C156 2.15, O128 2.05", "C166": "O167 1.13"}, "bader_charges_e": {"O128": -1.42, "Co155": 0.7, "C166": 1.17}, "gap_eV": {"r²SCAN+rVV10": 1.72, "HSE06-D3(BJ)": 3.31}, "dipole_e_Å": 0.5}, {"state": "the surface after the step", "is": "a minimum", "lengths_Å": {"Co155–O128": 2.04}, "bonded_neighbours_Å": {"O128": "H151 0.98, Al109 1.87, Al100 2.07, Co155 2.04", "Co155": "C168 1.69, C159 2.02, C158 2.02, C160 2.14, C157 2.14, C156 2.15, O128 2.04"}, "bader_charges_e": {"O128": -1.42, "Co155": 0.68}, "gap_eV": {"r²SCAN+rVV10": 1.76, "HSE06-D3(BJ)": 3.75}, "band_edges_from_the_vacuum_eV": {"r²SCAN+rVV10": {"highest_filled": -3.88, "lowest_empty": -2.11}, "HSE06-D3(BJ)": {"highest_filled": -4.8, "lowest_empty": -1.05}}, "dipole_e_Å": 0.5}, {"state": "the leaving gas", "is": "a molecule of CO", "stiff_vibrations_per_cm": [2196], "bonded_neighbours_Å": {"C166": "O167 1.13"}, "bader_charges_e": {"C166": 1.21}, "homo_lumo_gap_eV": {"r²SCAN+rVV10": 7.82, "HSE06-D3(BJ)": 9.19}}]}, "structures": {"about": "Positions in Å of the reacting groups and the atoms that hold them, with the vacuum along +z. The slab is periodic in its plane, so two bonded atoms may be printed a cell apart. The minima and saddles are r²SCAN+rVV10's.", "the path's start": "Al100 1.80 5.18 11.38; Al109 3.57 3.13 11.72; O128 3.17 4.66 12.62; H151 3.92 5.27 12.64; Co155 1.48 4.59 16.06; C156 -0.20 3.42 15.69; C157 0.28 3.22 17.04; C158 0.23 4.45 17.73; C159 -0.25 5.42 16.80; C160 -0.54 4.78 15.55; H161 -0.24 2.66 14.93; H162 0.64 2.28 17.44; H163 0.52 4.63 18.75; H164 -0.37 6.48 17.00; H165 -0.92 5.27 14.66; C166 2.80 3.59 15.62; O167 3.68 2.90 15.36; C168 2.42 6.01 15.83; O169 3.07 6.95 15.66", "the saddle": "Al100 1.77 5.19 11.37; Al109 3.59 3.11 11.73; O128 3.21 4.61 12.80; H151 3.97 5.22 12.72; Co155 2.97 4.70 14.97; C156 1.37 3.21 15.28; C157 2.49 2.90 16.11; C158 2.72 4.00 16.95; C159 1.75 5.00 16.65; C160 0.88 4.49 15.63; H161 0.96 2.57 14.52; H162 3.06 1.98 16.08; H163 3.51 4.10 17.68; H164 1.66 5.97 17.12; H165 0.01 4.99 15.23; C166 5.20 3.80 15.27; O167 5.76 3.92 16.26; C168 3.76 6.20 15.20; O169 4.25 7.20 15.53", "the path's end": "Al100 1.77 5.20 11.37; Al109 3.59 3.10 11.72; O128 3.22 4.62 12.76; H151 3.97 5.23 12.65; Co155 3.07 4.66 14.80; C156 1.54 3.21 15.23; C157 2.74 2.86 15.90; C158 3.10 3.97 16.70; C159 2.09 4.99 16.54; C160 1.11 4.50 15.65; H161 1.04 2.60 14.50; H162 3.26 1.92 15.83; H163 3.97 4.05 17.34; H164 2.09 5.95 17.04; H165 0.19 5.00 15.37; C166 6.08 3.07 15.48; O167 6.44 3.25 16.54; C168 4.30 5.80 15.03; O169 5.12 6.57 15.34"}, "notes_on_the_results": {"doubts": ["The total spin changes between the path's start and the saddle. The crossing between the spin states wasn't calculated, and may lie higher or slow the step.", "The total spin changes between the saddle and the path's end. The crossing between the spin states wasn't calculated, and may lie higher or slow the step.", "The single point of the saddle has a force of 1.31 eV/Å, where the run that made its structure had 0.03.", "The program warned of the electronic state or energy of the saddle (changed spin, uncompensated moments)."]}, "run_times": ["search for the step's paths with the learned potential PET-MAD and D3(BJ) (169 atoms): 8,450 s on 16 vCPUs (AMD EPYC).", "first guesses at the step's saddles with the learned potential PET-MAD and D3(BJ) (169 atoms): 615 s on 16 vCPUs (AMD EPYC).", "searches for saddles and their ends with a learned potential, and not DFT, 3 runs (169 atoms): 57 to 399 s each on one shared H100.", "turning groups about their bonds, with no energies: 2 s on 4 vCPUs (AMD EPYC).", "relaxations with a learned potential, and not DFT, 2 runs (167 to 169 atoms): 31 to 46 s each on one shared H100.", "checks of the proposed structures with the learned potential PET-MAD and D3(BJ), 2 runs (169 atoms): 99 to 324 s each on 8 vCPUs (AMD EPYC, Intel Xeon).", "r²SCAN+rVV10 relaxation in our DFT code, with the learned potential PET-MAD choosing the steps, 9 runs (154 to 169 atoms): 34 to 278 s each on 16 vCPUs (AMD EPYC, Intel Xeon).", "r²SCAN+rVV10 single point in our DFT code, with a search for lower electronic states, 15 runs (154 to 169 atoms): 48 to 582 s each on 16 vCPUs (AMD EPYC, AMD EPYC 9755, Intel Xeon, Intel Xeon 6975P-C).", "r²SCAN+rVV10 relaxation of a molecule in our DFT code, with the learned potential PET-MAD choosing the steps, 3 runs (2 to 15 atoms): 12 to 126 s each on 8 vCPUs (AMD EPYC).", "r²SCAN+rVV10 single point of a molecule in our DFT code, with a search for lower electronic states, 2 runs (2 to 15 atoms): 14 to 55 s each on 8 vCPUs (AMD EPYC).", "r²SCAN+rVV10 search for saddles and their ends in our DFT code, with the learned potential PET-MAD choosing the steps, 2 runs (169 atoms): 3,838 to 9,251 s each on 16 vCPUs (Intel Xeon).", "search for the lowest product with the learned potential PET-MAD and D3(BJ) (169 atoms): 837 s on 16 vCPUs (AMD EPYC).", "rev-vdW-DF2 single point of a molecule in our DFT code, with a search for lower electronic states, 2 runs (2 to 15 atoms): 26 to 28 s each on 8 vCPUs (AMD EPYC, Intel Xeon).", "RPBE single point of a molecule in our DFT code, with a search for lower electronic states, 2 runs (2 to 15 atoms): 17 to 24 s each on 8 vCPUs (AMD EPYC, Intel Xeon).", "HSE06-D3(BJ) single point of a molecule in our DFT code, with a search for lower electronic states (15 atoms): 13 s on one H100.", "HSE06-D3(BJ) single point of a molecule in our DFT code, with a search for lower electronic states (2 atoms): 29 s on 8 vCPUs (Intel Xeon).", "rev-vdW-DF2 single point in our DFT code, with a search for lower electronic states (154 atoms): 30 s on 16 vCPUs (AMD EPYC).", "RPBE single point in our DFT code, with a search for lower electronic states (154 atoms): 27 s on 16 vCPUs (AMD EPYC).", "HSE06-D3(BJ) single point in our DFT code, with a search for lower electronic states (154 atoms): 18 s on one H100.", "rev-vdW-DF2 single points on 4 structures in our DFT code, with a search for lower electronic states (169 atoms): 782 s on 16 vCPUs (Intel Xeon).", "RPBE single points on 4 structures in our DFT code, with a search for lower electronic states (169 atoms): 387 s on 16 vCPUs (Intel Xeon).", "HSE06-D3(BJ) single points on 4 structures in our DFT code, with a search for lower electronic states (169 atoms): 162 s on one H100.", "r²SCAN+rVV10 force constants by finite differences in our DFT code, 5 runs (154 to 169 atoms): 453 to 6,303 s each on 16 vCPUs (Intel Xeon).", "r²SCAN+rVV10 force constants by finite differences in our DFT code, 2 runs (2 to 15 atoms): 72 to 540 s each on 8 vCPUs (AMD EPYC, Intel Xeon)."]}